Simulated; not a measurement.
{"formula": "Hf3ZrSi2", "space_group": "Fmm2", "property": "plasma frequency and Fermi velocity", "method": {"name": "r²SCAN", "program": "The DFT code and BoltzTraP2 26.3.1", "known_error": "In our tests on 28 metals, its plasma frequencies missed the measured ones by 13% in the median and were mostly too high, most of all in the magnets Fe and FeSn, at 1.7 and 2.6 times the measured."}, "notes": ["BoltzTraP2 interpolated the bands from 2197 irreducible k-points. The sums over the Fermi surface are at 300 K, without spin–orbit coupling. The plasma frequency is Drude's, unscreened. All electrons are taken to have one mean free path λ, which isn't calculated. Correlations that make electrons heavier are left out."], "values": {"plasma_frequency_eV": 3.48, "rms_fermi_velocity_1e5_m_per_s": 4.59, "resistivity_times_mean_free_path_1e-16_ohm_m2": 20.4, "lowest_plasma_frequency_eV": 2.74, "highest_plasma_frequency_eV": 4.6, "resistivity_times_mean_free_path_along_best_axis_1e-16_ohm_m2": 12.1, "resistivity_times_mean_free_path_along_worst_axis_1e-16_ohm_m2": 31.6}, "structure": {"cell": {"a": 5.199, "b": 9.322, "c": 9.283}, "sites": [["Hf", "4a", 0, 0, 0], ["Hf", "8c", 0, 0.1572, 0.3436], ["Zr", "4a", 0, 0, 0.6869], ["Si", "8b", 0.25, 0.25, 0.0931]], "relaxed_in": "r²SCAN", "starting_structure": "a calculated one from the Open Quantum Materials Database"}, "ground_state": {"method": "r²SCAN", "program": "dft", "energy_above_hull_meV_per_atom": 3, "magnetic_order": "none"}, "notes_on_the_results": {"notes": ["The plasma frequency is 4.60 eV along a, 2.77 along b and 2.74 along c, with a root mean square of 3.48. On their own k-mesh, these sums have 0.41 states per eV and atom at the Fermi level.", "The resistivity times λ is 12.1 × 10⁻¹⁶ Ω m² along a, 30.4 along b and 31.6 along c, with a harmonic mean of 20.4."]}, "run_times": {"this_property": ["r²SCAN single point with band energies (6 atoms, 360 k-points, bands at 115 k-points): 21 s on 4 vCPUs (AMD EPYC).", "r²SCAN single point with band energies, 6 runs (6 atoms, 360 k-points): from 10 s (bands at 320 k-points) to 41 s (bands at 2,197 k-points) on 16 vCPUs (AMD EPYC), summing to 1.9 min.", "BoltzTraP2, band interpolation and Boltzmann transport, 4 runs (6 atoms, 5 bands): from 3 s (115 irreducible k-points) to 20 s (2,197 irreducible k-points) on 4 vCPUs (AMD EPYC), summing to 32 s.", "Together these used 33 vCPU-minutes."]}}